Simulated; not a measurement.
{"formula": "Cs2KRh(CN)6", "space_group": "P2_1/c", "property": "lattice thermal conductivity", "of": {"temperature_K": 300}, "method": {"name": "the phonons' Boltzmann equation with three-phonon, four-phonon and isotope scattering, and wave-like tunnelling between branches, on forces from r²SCAN", "program": "The DFT code, phono3py 4.13 and FourPhonon 1.3, with our own scripts for the force constants", "known_error": "In our tests near 300 K, some in PBEsol, crystals that were too anharmonic for this method or had imaginary modes came out at 0.3 to 4 times the measured value."}, "notes": ["The crystal is taken as perfectly ordered, and any mixing of its elements on one kind of site, as in a solid solution, would usually lower the conductivity, and greatly if their masses differ widely.", "Wavevectors q are in the reciprocal axes of the conventional cell.", "The remaining notes are on the crystal's structure and ground state.", "The gap in r²SCAN is typically 20 to 30% too narrow, by our tests."], "caution": "Some of these results are doubtful; see the notes after them.", "structure": {"cell": {"a": 7.743, "b": 8.266, "c": 13.511, "beta": 124.11}, "sites": [["Cs", "4e", 0.2218, 0.0742, 0.7473], ["K", "2a", 0, 0, 0], ["Rh", "2d", 0.5, 0, 0.5], ["C", "4e", 0.2539, 0.1312, 0.4653], ["C", "4e", 0.3272, 0.7021, 0.955], ["C", "4e", 0.41, 0.0261, 0.3299], ["N", "4e", 0.1084, 0.2056, 0.4426], ["N", "4e", 0.2241, 0.6824, 0.4276], ["N", "4e", 0.3589, 0.0448, 0.2317]], "relaxed_in": "r²SCAN", "starting_structure": "a calculated one from the Open Quantum Materials Database"}, "values": {"conductivity_W_per_m_K": null}, "ground_state": {"method": "r²SCAN", "program": "dft", "energy_above_hull_meV_per_atom": 1, "magnetic_order": "none"}, "notes_on_the_results": {"notes": ["The conductivity isn't settled, since the calculation gives its phonons a mean width of 57.9% of their frequencies, counting none as over 100%, which is too wide for the method, whose limit is 8%. That width may be the method's error, since the crystal has stiff bonds, with phonons up to 2216 cm⁻¹, and where such bonds swing, as in a molecular ion, this method can overstate four-phonon scattering. Without four-phonon scattering, whose calculated rates are unsure once they are so high, the mean width would be 6.7%. The fitted force constants give no imaginary phonon.", "The solution itself came to 0.86 W/(m K), as a mean over directions. That and the figures below may be far off, and count as no values. In our tests, crystals that were too anharmonic mostly came out at 0.4 to 0.9 times their measured conductivities, but CuI at 4 times. The force constants were fitted to the forces in 70 randomly displaced supercells, with Born charges found by perturbation theory with r²SCAN.", "By direction, the solution came to 0.87 W/(m K) along a, 0.83 along b and 0.88 along c.", "The heat capacity is 1.40 MJ/(m³ K). In displacements as large as classical thermal motion's, the cubic forces are 16% of the harmonic ones. The strongest bonds set that figure, which says little of a loosely held atom. Over all the modes, most of which carry little heat, the phonons' widths are on average 57.9% of their frequencies, and would be 6.7% without four-phonon scattering. Four-phonon collisions make 70% of the scattering of those that carry the heat.", "Half of the heat is carried by phonons below 19 cm⁻¹, and nine tenths below 54, in a spectrum that reaches 2216 and whose widest gap runs from 535 to 2172. Half is carried by free paths of over 3.8 nm, in modes that hold 0.34% of the heat capacity. Half is carried by phonons that are faster than 1.3 km/s, and half by those that live longer than 2.7 ps. These medians follow whichever modes still carry the heat, so more scattering can raise them.", "By frequency, in steps of 20 cm⁻¹ from zero, the shares of the heat are 61, 23, 7, 2, 1 and 1%, with 4% above 120. By branch, counted from the lowest at each wavevector, the first 6 carry 30, 26, 20, 5, 1 and 1%, and the other 90 together 18%.", "These are the 8 modes with the largest shares of the heat on this mesh of 147 wavevectors, each with its number of equivalent wavevectors, its frequency, speed and lifetime, and their joint share: branch 3 at q = (1/7, 0, −1/3), ×2, 20 cm⁻¹, 2.2 km/s, 4.2 ps, 6.9%; branch 3 at q = (0, 1/7, 0), ×2, 19 cm⁻¹, 3.1 km/s, 3.0 ps, 5.8%; branch 2 at q = (0, 1/7, 0), ×2, 11 cm⁻¹, 1.7 km/s, 9.2 ps, 5.3%; branch 1 at q = (1/7, 1/7, 0), ×4, 12 cm⁻¹, 1.3 km/s, 6.3 ps, 5.0%; branch 3 at q = (1/7, 0, 0), ×2, 19 cm⁻¹, 2.4 km/s, 2.7 ps, 4.6%; branch 1 at q = (0, 1/7, 0), ×2, 9 cm⁻¹, 1.5 km/s, 10 ps, 4.5%; branch 2 at q = (1/7, 1/7, 0), ×4, 15 cm⁻¹, 1.5 km/s, 3.2 ps, 3.2%; branch 1 at q = (1/7, 0, 0), ×2, 10 cm⁻¹, 1.3 km/s, 6.1 ps, 3.1%. The modes nearest Γ also stand for the longer waves that the mesh misses, so their shares, and those of the lowest frequencies, depend on the mesh. The four-phonon rates are sampled at random, so the lifetime and share of a mode that is scattered mostly that way can be far off.", "It would be 20% higher without four-phonon scattering, the same with one isotope of each element, and the same by relaxation times, which treat every collision as resisting the flow. Tunnelling between modes gives 94% of it, or 0.81 W/(m K), which is left out of the shares of the heat above. In grains of 100 nm, whose walls scatter every phonon, it is 0.86 W/(m K), or 100% as much. That includes 0.81 W/(m K) of tunnelling, which was calculated again with the walls' scattering added to the modes' widths. Of the heat in those grains, tunnelling aside, half is carried below 19 cm⁻¹ and nine tenths below 55, and the lowest three branches carry 74%. With tunnelling, the conductivity within such a grain is 0.86 W/(m K) along a, 0.83 along b and 0.88 along c. Tunnelling isn't calculated again for the mean values without four-phonon scattering and with one isotope of each element, but is held at 0.81 W/(m K).", "By the fitted force constants, the lowest optical mode at Γ is 24 cm⁻¹, with 59% of its kinetic energy on Cs, 15% on Rh, 14% on N and 10% on C; and the lowest mode of the waves that double the cell, at q = (0, 0, 1/2), is 15 cm⁻¹, moving the atoms mostly along a, with 51% of its kinetic energy on Cs, 16% on Rh, 15% on N and 12% on C. Under 40 cm⁻¹ the fit can be off by tens of cm⁻¹, and can hide a weak instability. A mode can be low because its atoms are heavy, so these shares needn't show which atom is held most loosely.", "At 300 K its phonons are strongly damped. Heat then also shifts their frequencies, which is left out, and can change the value by a third or more. The widths and the four-phonon share may be too high, and the conductivity too low, since the crystal has stiff bonds, with phonons up to 2216 cm⁻¹, and where such bonds swing, as in a molecular ion, this method can overstate four-phonon scattering.", "A separate calculation of its harmonic spectrum, by frozen waves, found no imaginary mode at its own wavevectors."]}, "run_times": {"this_property": ["Drawing of randomly displaced supercells: 4 s on 4 vCPUs (AMD EPYC).", "r²SCAN single point, 74 runs: from 6 s (128 atoms, 1 k-point) to 97 s (160 atoms, 4 k-points) on 16 vCPUs, summing to 29 min.", "r²SCAN DFPT permittivity and Born charges with their ground state (32 atoms, 18 k-points, further k-points of its own for the field's response): 16 s on 16 vCPUs (AMD EPYC).", "phono3py and FourPhonon, phonon Boltzmann transport with three-phonon scattering and randomly sampled four-phonon processes, after a fit of force constants to given forces (32 atoms, 147 three-phonon q-points): 12 min on 16 vCPUs (AMD EPYC).", "Together these used 11 vCPU-hours."]}}